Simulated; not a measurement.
{"material": "CuAu(101) on Si-ended Ti₃SiC₂(0001) (312 MAX structure)", "family": "metal films on conducting carbides and nitrides", "design": {"metal": "CuAu(101)", "substrate": "Ti3SiC2(0001):Si"}, "interface": "CuAu(101) on Si-ended Ti₃SiC₂(0001) (312 MAX structure)", "metal_structure": "L1₀", "model": "A clean film on a clean face, at 0 K. It is strained to a common cell with at least six of its atoms to a layer, and never to a smaller one or a multiple of that, even where the two lattices match, so it usually meets the face at many different sites. The work of adhesion is the work to part them, or twice the metal's surface energy if that is less. The contact angle follows from it by the Young–Dupré equation.", "method": "r²SCAN+rVV10 with PAW at 450 eV, in the DFT code. The learned potential PET-MAD searched for the face's reconstruction and the film's placing, and DFT relaxed the lowest that it found, with the ceramic's lower half held and the film's outer layers rigid. There is no dipole correction. Each material's crystal and surface energy, and an insulator's band edges, were calculated once beforehand, and aren't among this design's timed runs.", "check_against_measurements": {"summary": "The work of adhesion was compared with published wetting, mostly read at second hand (Samsonov 1980, Xiao 1996, Nicholas 1998, Frage 2002, and others). Nearly all is of liquid drops, whose works were divided by 0.78, the median ratio of the liquids' measured tensions to the calculated surface energies. Only six pairs on these crystals were scored, too few for a verdict. Changes between Ag, Cu, Co and Ni on TiN were 0.89 J/m² off, against 1.68 for predicting none. The one change of substrate was 2.7 J/m² off, against a single doubtful angle for Co on ZrN, so the least change is supported only for a change of metal. On TiN and TiC, Ag, Cu, Co and Sn came out 0.5 to 1.2 J/m² too high. Pairs that reacted in the laboratory or were disputed were left out, though some are allowed here, such as Co on TiC. The angle was not scored, and the height is unchecked. Those six are all on the rock salt structure. Two that were found later, Cu on Mo₂C and Ag on Ti₂SnC, were missed by 0.1 and 0.2 J/m². The second was calculated to wet fully, so its value is just twice silver's surface energy. The other structures are unchecked, as are films of Sb, Bi and compounds.", "properties": {"work of adhesion": {"bar": "missed, with an error in a change of 1.30 J/m² where at most 0.45 was allowed, on 4 independent changes where 8 were needed", "least_change_taken_as_resolved": "1.5 J/m²"}}}, "warnings": ["This face's ending names its highest atoms, or an ionic crystal's highest cation, which needn't make up its whole outer plane.", "The film is perfectly ordered, and none of its elements is let gather at a face. Its contact angle is only formal."], "caution": "Some of these results are doubtful; see the notes after them.", "work_of_adhesion_J_per_m2": 2.77, "work_to_part_J_per_m2": 2.77, "work_to_part_before_sides_relax_J_per_m2": 3.48, "work_to_part_by_PET_MAD_J_per_m2": 2.61, "given_back_as_sides_relax_J_per_m2": {"film": 0.23, "ceramic": 0.47}, "contact_angle_degrees": 13, "metal_surface_energy_J_per_m2": 1.41, "ceramic_surface_energy_mean_of_both_faces_J_per_m2": 3.21, "first_layer_above_highest_ceramic_atom_angstrom": 1.92, "first_layer_to_nearest_ceramic_atom": {"Au–Ti": {"least_angstrom": 3.35, "mean_angstrom": 4.33, "film_atoms": 8, "film_atoms_near_the_least": 2, "near_means_within_angstrom": 0.35}, "Au–C": {"least_angstrom": 4.79, "mean_angstrom": 5.4, "film_atoms": 8, "film_atoms_near_the_least": 2, "near_means_within_angstrom": 0.35}, "Au–Si": {"least_angstrom": 2.43, "mean_angstrom": 2.49, "film_atoms": 8, "film_atoms_near_the_least": 8, "near_means_within_angstrom": 0.35}, "Cu–Ti": {"least_angstrom": 3.49, "mean_angstrom": 4.24, "film_atoms": 8, "film_atoms_near_the_least": 1, "near_means_within_angstrom": 0.35}, "Cu–C": {"least_angstrom": 4.83, "mean_angstrom": 5.32, "film_atoms": 8, "film_atoms_near_the_least": 2, "near_means_within_angstrom": 0.35}, "Cu–Si": {"least_angstrom": 2.34, "mean_angstrom": 2.38, "film_atoms": 8, "film_atoms_near_the_least": 8, "near_means_within_angstrom": 0.35}}, "in_the_top_angstrom_of_a_cell_of_the_bare_face": "1 Si", "area_angstrom2": 97.4, "film_principal_strains": [-0.0169, -0.0404], "angle_as_laid_between_film_shortest_in_plane_bond_and_face_shortest_repeat_degrees": 10.9, "k_mesh": [3, 3, 1], "crystals": ["Ti₃SiC₂ is indexed in P63/mmc, with a = 3.062 Å, c = 17.650 Å, as DFT relaxed it. It started from the Crystallography Open Database's entry 9009647, which PET-MAD relaxed first.", "CuAu is indexed in P4/mmm, with a = 2.845 Å, c = 3.533 Å, as DFT relaxed it. It started from the Crystallography Open Database's entry 9004223, which PET-MAD relaxed first."], "structure_relaxed_by_PET_MAD": {"cell_angstrom": [[-4.592, -7.954, 0.0], [10.715, -2.651, 0.0], [0.0, 0.0, 35.705]], "elements": ["Ti", "Ti", "Ti", "Ti", "Ti", "Ti", "Ti", "Ti", "Ti", "Ti", "Ti", "Ti", "C", "C", "C", "C", "C", "C", "C", "C", "C", "C", "C", "C", "Ti", "Ti", "Ti", "Ti", "Ti", "Ti", "Ti", "Ti", "Ti", "Ti", "Ti", "Ti", "C", "C", "C", "C", "C", "C", "C", "C", "C", "C", "C", "C", "Ti", "Ti", "Ti", "Ti", "Ti", "Ti", "Ti", "Ti", "Ti", "Ti", "Ti", "Ti", "Si", "Si", "Si", "Si", "Si", "Si", "Si", "Si", "Si", "Si", "Si", "Si", "Ti", "Ti", "Ti", "Ti", "Ti", "Ti", "Ti", "Ti", "Ti", "Ti", "Ti", "Ti", "C", "C", "C", "C", "C", "C", "C", "C", "C", "C", "C", "C", "Ti", "Ti", "Ti", "Ti", "Ti", "Ti", "Ti", "Ti", "Ti", "Ti", "Ti", "Ti", "C", "C", "C", "C", "C", "C", "C", "C", "C", "C", "C", "C", "Ti", "Ti", "Ti", "Ti", "Ti", "Ti", "Ti", "Ti", "Ti", "Ti", "Ti", "Ti", "Si", "Si", "Si", "Si", "Si", "Si", "Si", "Si", "Si", "Si", "Si", "Si", "Cu", "Cu", "Cu", "Cu", "Cu", "Cu", "Cu", "Cu", "Au", "Au", "Au", "Au", "Au", "Au", "Au", "Au", "Cu", "Cu", "Cu", "Cu", "Cu", "Cu", "Cu", "Cu", "Au", "Au", "Au", "Au", "Au", "Au", "Au", "Au", "Cu", "Cu", "Cu", "Cu", "Cu", "Cu", "Cu", "Cu", "Au", "Au", "Au", "Au", "Au", "Au", "Au", "Au", "Cu", "Cu", "Cu", "Cu", "Cu", "Cu", "Cu", "Cu", "Au", "Au", "Au", "Au", "Au", "Au", "Au", "Au"], "positions_angstrom": [[1.532, -6.186, 5.5], [-1.53, -6.186, 5.5], [6.124, -8.837, 5.5], [3.063, -3.534, 5.5], [0.001, -3.534, 5.5], [7.655, -6.186, 5.5], [4.593, -6.186, 5.5], [0.001, -8.837, 5.5], [1.532, -0.883, 5.5], [9.186, -3.534, 5.5], [6.124, -3.534, 5.5], [3.063, -8.837, 5.5], [3.062, -7.069, 6.531], [0.001, -7.069, 6.531], [-3.061, -7.069, 6.531], [4.593, -4.418, 6.531], [1.532, -4.418, 6.531], [-1.53, -4.418, 6.531], [6.124, -7.069, 6.531], [6.124, -1.767, 6.531], [3.062, -1.767, 6.531], [0.001, -1.767, 6.531], [7.655, -4.418, 6.531], [4.593, -9.721, 6.531], [4.593, -7.953, 7.865], [1.532, -7.953, 7.865], [-1.53, -7.953, 7.865], [6.124, -5.302, 7.865], [3.062, -5.302, 7.865], [0.001, -5.302, 7.865], [-3.061, -5.302, 7.865], [7.655, -2.651, 7.865], [4.593, -2.651, 7.865], [1.532, -2.651, 7.865], [-1.53, -2.651, 7.865], [-4.592, -7.953, 7.865], [1.531, -6.186, 9.128], [-1.53, -6.186, 9.128], [6.124, -8.837, 9.128], [3.062, -3.534, 9.128], [0.0, -3.534, 9.128], [7.654, -6.186, 9.128], [4.593, -6.186, 9.128], [0.0, -8.837, 9.128], [1.531, -0.883, 9.128], [9.185, -3.534, 9.128], [6.124, -3.534, 9.128], [3.062, -8.837, 9.128], [3.062, -7.07, 10.231], [0.0, -7.07, 10.231], [-3.061, -7.07, 10.231], [4.592, -4.418, 10.231], [1.531, -4.418, 10.231], [-1.531, -4.418, 10.231], [6.123, -7.07, 10.231], [6.123, -1.767, 10.231], [3.062, -1.767, 10.231], [0.0, -1.767, 10.231], [7.654, -4.418, 10.231], [4.592, -9.721, 10.231], [4.592, -7.954, 12.272], [1.531, -7.954, 12.272], [-1.531, -7.954, 12.272], [6.123, -5.303, 12.272], [3.062, -5.303, 12.272], [-0.0, -5.303, 12.272], [-3.062, -5.303, 12.272], [7.654, -2.651, 12.272], [4.592, -2.651, 12.272], [1.531, -2.651, 12.272], [-1.531, -2.651, 12.272], [0.0, 0.0, 12.272], [3.065, -7.075, 14.31], [0.006, -7.072, 14.306], [-3.057, -7.064, 14.302], [4.598, -4.417, 14.306], [1.535, -4.42, 14.297], [-1.53, -4.414, 14.298], [6.124, -7.068, 14.306], [6.128, -1.766, 14.315], [3.068, -1.763, 14.303], [0.001, -1.76, 14.298], [7.652, -4.409, 14.305], [4.594, -9.715, 14.311], [1.534, -6.196, 15.413], [-1.529, -6.185, 15.41], [6.128, -8.832, 15.415], [3.07, -3.537, 15.408], [0.001, -3.534, 15.399], [7.652, -6.184, 15.408], [4.598, -6.195, 15.416], [0.006, -8.838, 15.423], [1.536, -0.874, 15.405], [9.183, -3.525, 15.415], [6.126, -3.533, 15.424], [3.066, -8.84, 15.43], [4.599, -7.962, 16.745], [1.535, -7.972, 16.739], [-1.517, -7.941, 16.721], [6.123, -5.31, 16.71], [3.074, -5.319, 16.69], [-0.003, -5.307, 16.689], [-3.057, -5.292, 16.717], [7.651, -2.639, 16.73], [4.593, -2.635, 16.722], [1.538, -2.641, 16.669], [-1.546, -2.642, 16.686], [-4.587, -7.929, 16.7], [3.091, -7.113, 18.021], [0.005, -7.084, 18.019], [-3.038, -7.045, 17.998], [4.566, -4.436, 17.986], [1.519, -4.42, 17.932], [-1.539, -4.391, 17.994], [6.141, -7.076, 18.03], [6.11, -1.748, 18.072], [3.072, -1.762, 18.003], [0.006, -1.76, 17.933], [7.641, -4.415, 17.99], [4.614, -9.708, 18.058], [1.569, -6.189, 19.055], [-1.474, -6.124, 19.124], [6.19, -8.841, 19.146], [2.999, -3.558, 19.062], [0.004, -3.5, 19.039], [7.654, -6.147, 19.142], [4.605, -6.181, 19.144], [-0.047, -8.818, 19.223], [1.529, -0.889, 19.05], [9.217, -3.55, 19.073], [6.062, -3.546, 19.081], [3.058, -8.892, 19.185], [5.494, -7.515, 21.363], [1.681, -7.669, 21.125], [-2.043, -7.721, 21.107], [5.793, -4.952, 21.22], [2.958, -5.404, 21.123], [0.432, -5.033, 21.07], [7.937, -7.753, 21.173], [7.655, -3.251, 21.087], [4.147, -2.914, 21.238], [1.416, -2.665, 21.14], [9.221, -5.195, 21.191], [6.205, -10.958, 21.183], [0.127, -1.947, 23.044], [7.005, -8.14, 23.304], [2.667, -2.597, 23.219], [-1.093, -6.087, 22.574], [5.314, -3.146, 23.311], [1.685, -7.014, 23.408], [7.968, -3.839, 23.358], [4.414, -7.614, 23.448], [0.782, -4.522, 23.521], [-2.629, -7.951, 23.586], [3.467, -5.116, 23.511], [-0.142, -8.687, 22.462], [6.157, -5.655, 23.545], [2.716, -9.344, 22.648], [8.876, -6.293, 23.448], [5.337, -10.098, 23.382], [-0.48, -3.943, 25.773], [6.61, -10.241, 25.752], [2.194, -4.608, 25.775], [-1.386, -8.294, 25.785], [4.853, -5.269, 25.788], [1.224, -8.937, 25.045], [7.573, -5.925, 25.761], [3.898, -9.562, 25.535], [1.337, -2.123, 25.547], [-2.266, -5.767, 25.575], [4.021, -2.762, 25.63], [0.377, -6.463, 25.665], [6.684, -3.394, 25.671], [3.041, -7.135, 25.709], [9.382, -4.087, 25.636], [5.764, -7.748, 25.712], [0.096, -1.413, 27.989], [7.175, -7.71, 27.989], [2.774, -2.076, 27.989], [-0.861, -5.721, 27.989], [5.453, -2.738, 27.989], [1.818, -6.384, 27.989], [8.132, -3.401, 27.989], [4.496, -7.047, 27.989], [0.957, -3.898, 27.989], [-2.679, -7.544, 27.989], [3.636, -4.561, 27.989], [-0.0, -8.207, 27.989], [6.314, -5.224, 27.989], [2.679, -8.87, 27.989], [8.993, -5.887, 27.989], [5.358, -9.532, 27.989], [-0.281, -3.108, 30.205], [6.799, -9.405, 30.205], [2.398, -3.77, 30.205], [-1.238, -7.416, 30.205], [5.077, -4.433, 30.205], [1.441, -8.079, 30.205], [7.756, -5.096, 30.205], [4.12, -8.742, 30.205], [1.537, -1.285, 30.205], [-2.099, -4.93, 30.205], [4.216, -1.948, 30.205], [0.58, -5.593, 30.205], [6.895, -2.611, 30.205], [3.259, -6.256, 30.205], [9.574, -3.273, 30.205], [5.938, -6.919, 30.205]]}, "structure_relaxed_by_DFT": {"cell_angstrom": [[-4.592, -7.954, 0.0], [10.715, -2.651, 0.0], [0.0, 0.0, 35.705]], "elements": ["Ti", "Ti", "Ti", "Ti", "Ti", "Ti", "Ti", "Ti", "Ti", "Ti", "Ti", "Ti", "C", "C", "C", "C", "C", "C", "C", "C", "C", "C", "C", "C", "Ti", "Ti", "Ti", "Ti", "Ti", "Ti", "Ti", "Ti", "Ti", "Ti", "Ti", "Ti", "C", "C", "C", "C", "C", "C", "C", "C", "C", "C", "C", "C", "Ti", "Ti", "Ti", "Ti", "Ti", "Ti", "Ti", "Ti", "Ti", "Ti", "Ti", "Ti", "Si", "Si", "Si", "Si", "Si", "Si", "Si", "Si", "Si", "Si", "Si", "Si", "Ti", "Ti", "Ti", "Ti", "Ti", "Ti", "Ti", "Ti", "Ti", "Ti", "Ti", "Ti", "C", "C", "C", "C", "C", "C", "C", "C", "C", "C", "C", "C", "Ti", "Ti", "Ti", "Ti", "Ti", "Ti", "Ti", "Ti", "Ti", "Ti", "Ti", "Ti", "C", "C", "C", "C", "C", "C", "C", "C", "C", "C", "C", "C", "Ti", "Ti", "Ti", "Ti", "Ti", "Ti", "Ti", "Ti", "Ti", "Ti", "Ti", "Ti", "Si", "Si", "Si", "Si", "Si", "Si", "Si", "Si", "Si", "Si", "Si", "Si", "Cu", "Cu", "Cu", "Cu", "Cu", "Cu", "Cu", "Cu", "Au", "Au", "Au", "Au", "Au", "Au", "Au", "Au", "Cu", "Cu", "Cu", "Cu", "Cu", "Cu", "Cu", "Cu", "Au", "Au", "Au", "Au", "Au", "Au", "Au", "Au", "Cu", "Cu", "Cu", "Cu", "Cu", "Cu", "Cu", "Cu", "Au", "Au", "Au", "Au", "Au", "Au", "Au", "Au", "Cu", "Cu", "Cu", "Cu", "Cu", "Cu", "Cu", "Cu", "Au", "Au", "Au", "Au", "Au", "Au", "Au", "Au"], "positions_angstrom": [[1.532, -6.186, 5.5], [-1.53, -6.186, 5.5], [6.124, -8.837, 5.5], [3.063, -3.534, 5.5], [0.001, -3.534, 5.5], [7.655, -6.186, 5.5], [4.593, -6.186, 5.5], [0.001, -8.837, 5.5], [1.532, -0.883, 5.5], [9.186, -3.534, 5.5], [6.124, -3.534, 5.5], [3.063, -8.837, 5.5], [3.062, -7.069, 6.531], [0.001, -7.069, 6.531], [-3.061, -7.069, 6.531], [4.593, -4.418, 6.531], [1.532, -4.418, 6.531], [-1.53, -4.418, 6.531], [6.124, -7.069, 6.531], [6.124, -1.767, 6.531], [3.062, -1.767, 6.531], [0.001, -1.767, 6.531], [7.655, -4.418, 6.531], [4.593, -9.721, 6.531], [4.593, -7.953, 7.865], [1.532, -7.953, 7.865], [-1.53, -7.953, 7.865], [6.124, -5.302, 7.865], [3.062, -5.302, 7.865], [0.001, -5.302, 7.865], [-3.061, -5.302, 7.865], [7.655, -2.651, 7.865], [4.593, -2.651, 7.865], [1.532, -2.651, 7.865], [-1.53, -2.651, 7.865], [-4.592, -7.953, 7.865], [1.531, -6.186, 9.128], [-1.53, -6.186, 9.128], [6.124, -8.837, 9.128], [3.062, -3.534, 9.128], [0.0, -3.534, 9.128], [7.654, -6.186, 9.128], [4.593, -6.186, 9.128], [0.0, -8.837, 9.128], [1.531, -0.883, 9.128], [9.185, -3.534, 9.128], [6.124, -3.534, 9.128], [3.062, -8.837, 9.128], [3.062, -7.07, 10.231], [0.0, -7.07, 10.231], [-3.061, -7.07, 10.231], [4.592, -4.418, 10.231], [1.531, -4.418, 10.231], [-1.531, -4.418, 10.231], [6.123, -7.07, 10.231], [6.123, -1.767, 10.231], [3.062, -1.767, 10.231], [0.0, -1.767, 10.231], [7.654, -4.418, 10.231], [4.592, -9.721, 10.231], [4.592, -7.954, 12.272], [1.531, -7.954, 12.272], [-1.531, -7.954, 12.272], [6.123, -5.303, 12.272], [3.062, -5.303, 12.272], [0.0, -5.303, 12.272], [-3.062, -5.303, 12.272], [7.654, -2.651, 12.272], [4.592, -2.651, 12.272], [1.531, -2.651, 12.272], [-1.531, -2.651, 12.272], [0.0, 0.0, 12.272], [3.068, -7.074, 14.304], [0.007, -7.073, 14.301], [-3.054, -7.066, 14.298], [4.6, -4.417, 14.301], [1.538, -4.422, 14.295], [-1.527, -4.417, 14.297], [6.128, -7.068, 14.302], [6.13, -1.766, 14.308], [3.071, -1.765, 14.3], [0.005, -1.762, 14.295], [7.656, -4.412, 14.301], [4.598, -9.715, 14.306], [1.538, -6.191, 15.41], [-1.524, -6.185, 15.408], [6.133, -8.832, 15.413], [3.069, -3.535, 15.404], [0.004, -3.532, 15.399], [7.658, -6.181, 15.407], [4.599, -6.187, 15.415], [0.011, -8.837, 15.418], [1.54, -0.878, 15.404], [9.191, -3.525, 15.409], [6.128, -3.53, 15.419], [3.071, -8.836, 15.422], [4.608, -7.955, 16.707], [1.54, -7.964, 16.701], [-1.517, -7.947, 16.69], [6.126, -5.298, 16.684], [3.072, -5.314, 16.673], [0.005, -5.304, 16.671], [-3.05, -5.296, 16.691], [7.66, -2.64, 16.693], [4.592, -2.644, 16.69], [1.539, -2.651, 16.66], [-1.531, -2.642, 16.668], [-4.576, -7.94, 16.679], [3.092, -7.095, 17.984], [0.005, -7.082, 17.987], [-3.033, -7.052, 17.967], [4.581, -4.427, 17.96], [1.524, -4.424, 17.928], [-1.529, -4.399, 17.964], [6.143, -7.069, 17.989], [6.128, -1.745, 18.023], [3.071, -1.771, 17.976], [0.013, -1.761, 17.924], [7.653, -4.405, 17.96], [4.62, -9.706, 18.007], [1.558, -6.198, 19.032], [-1.491, -6.144, 19.084], [6.187, -8.834, 19.106], [3.018, -3.562, 19.049], [0.009, -3.513, 19.027], [7.666, -6.152, 19.08], [4.617, -6.174, 19.096], [-0.023, -8.829, 19.138], [1.537, -0.89, 19.032], [9.217, -3.534, 19.034], [6.09, -3.53, 19.049], [3.086, -8.861, 19.129], [5.382, -7.591, 21.277], [1.635, -7.791, 21.063], [-1.991, -7.767, 21.079], [5.881, -4.91, 21.179], [2.959, -5.57, 21.108], [0.38, -5.096, 21.048], [7.901, -7.717, 21.114], [7.686, -3.114, 21.036], [4.175, -2.892, 21.181], [1.421, -2.661, 21.103], [9.192, -5.174, 21.159], [6.188, -10.891, 21.153], [0.097, -1.962, 23.005], [6.96, -8.148, 23.209], [2.634, -2.613, 23.179], [-1.182, -6.09, 22.564], [5.271, -3.194, 23.257], [1.674, -7.032, 23.336], [7.928, -3.881, 23.263], [4.393, -7.638, 23.394], [0.741, -4.564, 23.459], [-2.676, -7.971, 23.536], [3.427, -5.143, 23.469], [-0.168, -8.706, 22.486], [6.111, -5.685, 23.492], [2.662, -9.374, 22.731], [8.843, -6.312, 23.408], [5.308, -10.129, 23.393], [-0.511, -4.021, 25.717], [6.588, -10.322, 25.722], [2.155, -4.68, 25.72], [-1.418, -8.364, 25.719], [4.821, -5.335, 25.732], [1.18, -8.978, 25.02], [7.531, -5.987, 25.707], [3.877, -9.625, 25.545], [1.305, -2.192, 25.473], [-2.308, -5.823, 25.481], [3.995, -2.826, 25.557], [0.339, -6.521, 25.591], [6.659, -3.443, 25.595], [3.008, -7.192, 25.631], [9.345, -4.164, 25.542], [5.732, -7.811, 25.623], [0.084, -1.389, 27.9], [7.163, -7.686, 27.9], [2.762, -2.052, 27.9], [-0.873, -5.698, 27.9], [5.441, -2.715, 27.9], [1.806, -6.36, 27.9], [8.12, -3.378, 27.9], [4.484, -7.023, 27.9], [0.945, -3.875, 27.9], [-2.691, -7.52, 27.9], [3.623, -4.538, 27.9], [-0.012, -8.183, 27.9], [6.302, -5.2, 27.9], [2.667, -8.846, 27.9], [8.981, -5.863, 27.9], [5.346, -9.509, 27.9], [-0.293, -3.084, 30.116], [6.787, -9.381, 30.116], [2.386, -3.747, 30.116], [-1.25, -7.393, 30.116], [5.065, -4.41, 30.116], [1.429, -8.055, 30.116], [7.744, -5.073, 30.116], [4.108, -8.718, 30.116], [1.525, -1.261, 30.116], [-2.111, -4.907, 30.116], [4.204, -1.924, 30.116], [0.568, -5.57, 30.116], [6.883, -2.587, 30.116], [3.247, -6.233, 30.116], [9.561, -3.25, 30.116], [5.926, -6.896, 30.116]]}, "notes_on_the_results": {"known_limit": "The work to part is the strained film's, while the metal's surface energy is the unstrained one. The contact angle, the cap on the work of adhesion and any interface energy therefore mix the two, and may be biased where the strain changes the film's area by over 5%, as it does in this cell. The size of that bias wasn't calculated. "}, "run_times": ["search of a film's placings with PET-MAD (208 atoms): 360 s on 16 vCPUs (AMD EPYC).", "r²SCAN+rVV10 relaxation of a slab (208 atoms): 1,002 s on 60 vCPUs (AMD EPYC).", "r²SCAN+rVV10 relaxation of a slab, 5 runs (64 to 144 atoms): 93 to 3,199 s each on 16 vCPUs (AMD EPYC, Intel Xeon)."]}